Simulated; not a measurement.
{"formula": "Rb2KYBr6", "space_group": "P2_1/c", "property": "spin–orbit splittings at the band edges", "method": {"name": "r²SCAN with spin–orbit coupling", "program": "dft", "known_error": "In our tests on 11 semiconductors with no atom heavier than tellurium, r²SCAN's split-off energies were typically 5% under the measured ones (in Carrier and Wei, arXiv:cond-mat/0403409), while its gaps are usually too narrow, and its spin splittings have had only one test against measurement (Sakano et al., arXiv:1205.3005)."}, "notes": ["The bands, and so the gap, were made self-consistent with spin–orbit coupling, with no atom moved.", "The crystal has an inversion, which with time reversal keeps every level twofold, so no band's spins are split.", "Coordinates of k are in the reciprocal axes of the conventional cell.", "The remaining notes are on the crystal's structure and ground state.", "The gap of a halide in r²SCAN+rVV10 is typically 25 to 35% too narrow, by our tests."], "structure": {"cell": {"a": 7.679, "b": 8.418, "c": 13.543, "beta": 123.5}, "sites": [["Rb", "4e", 0.2164, 0.0863, 0.7509], ["K", "2a", 0, 0, 0], ["Y", "2d", 0.5, 0, 0.5], ["Br", "4e", 0.1489, 0.1723, 0.45], ["Br", "4e", 0.2784, 0.7138, 0.443], ["Br", "4e", 0.3773, 0.0327, 0.2656]], "relaxed_in": "r²SCAN+rVV10", "starting_structure": "a calculated one from the Alexandria database"}, "values": {"r²SCAN_gap_without_the_coupling_eV": 5.05, "r²SCAN_gap_with_the_coupling_eV": 4.92, "valence_top_at": "Γ", "conduction_bottom_at": "Γ", "valence_spin_splitting_meV": 0, "valence_spin_splitting_coefficient_α_eV_Å": 0, "conduction_spin_splitting_meV": 0, "conduction_spin_splitting_coefficient_α_eV_Å": 0}, "ground_state": {"method": "r²SCAN+rVV10", "program": "dft", "energy_above_hull_meV_per_atom": 9, "magnetic_order": "none"}, "notes_on_the_results": {"notes": ["Without the coupling, the valence edge at the zone-boundary point k = (0.5, 0, 0) has three levels within 44 meV. With it, the second pair of levels there lies 17 meV lower than the first, and the third 76 meV lower. The closest fit to one threefold level has a split-off energy of 57 meV. That doesn't count as a value, since without the coupling another level lies only 60 meV beyond them, and may be among those pairs.", "Without the coupling, the conduction edge isn't a threefold level that lies clear of the other bands, so it gets no split-off energy."]}, "run_times": {"this_property": ["r²SCAN single point (20 atoms, 18 k-points): 23 s on 4 vCPUs (Intel Xeon).", "r²SCAN single point (20 atoms, 60 k-points): 13 s on 16 vCPUs (Intel Xeon).", "r²SCAN single point with band energies, 2 runs (20 atoms, 18 k-points): 22 s (bands at 56 k-points) and 26 s (bands at 44 k-points) on 16 vCPUs (Intel Xeon).", "r²SCAN+SOC single point with band energies (20 atoms, 18 k-points, with a search for the band edges over many further k-points): 17 s on 16 vCPUs (AMD EPYC).", "Together these used 22 vCPU-minutes."]}}